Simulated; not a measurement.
{"subject": "A step of wet etching: the Si–Ge bond of SiH₂(GeH₃)–GeH₃, attacked in water by ClO⁻, as an oxidant, with 3 further water molecules", "context": "The cluster is a free molecule that stands for one site of SiGe, with no lattice to hold it. The etchant is met in alkaline hypochlorite. Clusters and etchants are crossed systematically, so this needn't be a workable etch, and one step's rate isn't a film's etch rate.", "cluster_smiles": "[GeH3][SiH2:1][GeH3:2]", "etchant_smiles": "[O-:3][Cl:4]", "numbered_atoms": "1 is the centre, 2 leaves it, and 3 or an atom like it attacks, and parts from 4. Protons on N, O, S and halogens are free to move, so the names are of the starting forms.", "total_charge": -1, "method": {"search": "A learned potential (OrbMol-v2), with a correction for the solvent that we fitted to DFT, searched at random for the complexes, intermediates and saddles, with protons passing directly or by way of the other molecules. It kept only paths on which the named etchant breaks the named bond, though a water may bind the centre too, and which leave the cluster's other bonds whole. So an attack by another of the molecules, on another bond or on a capping group may be faster. Most of that search ran on a quicker network that we taught to copy the potential, which then refined the lowest. All structures are closed shells, so no path by way of radicals, or of the solid's own electrons and holes, was searched.", "structures_and_vibrations": "B3LYP-D4 in PySCF, in a C-PCM continuum of water with SMD's radii (but at least 2 Å for metals), then converged the lowest candidates, followed each saddle downhill to both its ends by relaxations in short steps, and gave the vibrations, by differences of its forces. Its basis is def2-SVP on H to F, and def2-TZVP on heavier atoms without the main groups' f functions, with diffuse functions on N, chalcogens and halogens. Every structure, vibration and energy here is from DFT or beyond. ", "energies": "Final energies are single points by PySCF, in the def2-TZVPD basis with density fitting, in SMD's continuum of water at 25 °C, with SMD18's radii for Br and I and at least 2 Å for each metal. Elements past Kr have def2's scalar-relativistic core potentials, and there is no other relativity, no spin–orbit coupling and no counterpoise correction. The second continuum is C-PCM, with 1.2 times the van der Waals radii (1.32 Å for H, and at least 2.4 Å for metals) and no surface tensions. The values in a vacuum are on the same structures. There most ions with two or more negative charges don't bind their last electrons, which only the basis holds in. CCSD(T) is a composite estimate of its basis limit in a vacuum, with ωB97M-V's solvation energy added: Hartree–Fock in quadruple zeta, MP2's correlation extrapolated from triple and quadruple zeta (both by PySCF), and Psi4's DLPNO-CCSD(T) less its local MP2 in triple zeta, with its normal cut-offs, but for a tight one on pairs and looser ones on triples. The bases are jun-cc-pV(n+d)Z for H, B to F and Al to Cl, cc-pwCVnZ for the d block, and aug-cc-pwCVnZ less its highest diffuse shell for the heavier p block, with core potentials from Cu on. The d block's outer cores and the heavier p block's d shells are correlated, and other cores are frozen. On 14 small reactions of ours, the local approximation was 0.014 eV (0.6% of their mean size) from canonical CCSD(T) on average, and at most 0.04 eV (3%), and bound every complex a little too weakly.", "charges_and_bond_orders": "Charges, Wiberg's bond orders (both in intrinsic atomic orbitals) and frontier levels are ωB97M-V's in SMD. Atoms are numbered by their lines in that point's own structure, and angles are in degrees.", "free_energies": "A free energy adds to each method's energy the zero-point and thermal terms of a rigid rotor and harmonic oscillator, with Grimme's free-rotor entropy for soft modes, at 1 mol/L. Each state is the lowest arrangement that was found for it, with no symmetry number or entropy of conformers, so values are for one bond. Changes of conformer and of hydrogen bonds, the moves of protons away from an intermediate's centre or within the reactants' and products' complexes, and a metal's uptake of water are all taken to be fast.", "barriers_and_rates": "The barrier is the largest rise in free energy along the path, from the separate reactants, their complex, or any intermediate that is reached before that rise's top. B3LYP-D4, with estimated thermal terms, judges which minima off the path are so reached. But where such a minimum seemed deep enough to raise the barrier, and its way in lay within about 30 kJ/mol of that top, ωB97M-V at 25 °C settles it for all methods. Every method's barrier is along the path that is lowest by ωB97M-V, which needn't be its own lowest. Rates are Eyring's, with no tunnelling or recrossing. The continuum is that of pure water at 25 °C at every temperature, which is a rough stand-in for a hot or concentrated bath, and its own entropy is counted in the energy. Bringing molecules together costs a gas's entropy here, so a barrier from the separate reactants probably grows too fast with temperature, by roughly 15 kJ/mol in 100 K, and these rates give no reliable activation energy."}, "known_errors": "These calculations missed their check against measurements, in every method. On 31 measured rates of molecules in water, ωB97M-V's barriers are 13 kJ/mol (17%) off on average, which is over a hundredfold in rate. It orders 49 of 53 clearly different pairs of molecules' rates rightly, but its differences are about as far off as the measured ones are large. Against 19 etch rates of Si, Ge and their compounds, each taken as one site's barrier, it's 27 kJ/mol (30%) off, and orders only 16 of 21 clear pairs rightly, so it doesn't predict selectivities. Its 22 activation energies are 30 kJ/mol (51%) too low on average. No molecule tested an oxidation, fluoride's attack on Si, or any bond of Si or Ge but Si–O, and nothing tested HfO₂, ZrO₂, a low-k film or any III–V compound but AlN. For bonds of Ge, ωB97M-V rightly makes SiGe slower than Si in TMAH, but with a barrier 40 kJ/mol (46%) too high. That of Ge in H₂O₂ is 57 (83%) too high, which wrongly makes it slower than Si there, though it really etches far faster. The products' complex is the lowest oxidised form that was found, which may lie further steps beyond the last saddle. The search sought only the transfer of the oxidant's O, and not of its Cl, which may be much faster. In our own tests, three new searches in place of the one, with an earlier and less thorough way of following them up, moved 102 barriers by 4 kJ/mol (6%) on average, 13 of them by over 10, and by at most 26. Converging and vibrating the structures again in a triple-zeta basis on every atom moved 21 smaller cases' barriers by 1.2 kJ/mol (1.4%) on average, and by at most 4. The forces leave out the grid's response. Adding it, on a finer grid, moved 34 structures' free energies by 0.3 kJ/mol on average (0.4% of a typical barrier), and by at most 3.", "separate_reactants": {"about": "The zero of every level is the cluster alone at 1 mol/L, and the etchant together with its waters at 1 mol/L, each in the continuum.", "cluster": {"centre": "Si2", "centre's_charge": 0.28, "centre's_neighbours": [{"atoms": "Si2–Ge3", "group": "GeH₃, which leaves", "length_ang": 2.39, "bond_order": 1.0, "charge": 0.23}, {"atoms": "Si2–Ge1", "group": "GeH₃", "length_ang": 2.391, "bond_order": 1.0, "charge": 0.23, "angle_from_the_leaving_atom": 111}, {"atoms": "Si2–H7", "group": "H", "length_ang": 1.488, "bond_order": 0.96, "charge": -0.12, "angle_from_the_leaving_atom": 110}, {"atoms": "Si2–H8", "group": "H", "length_ang": 1.488, "bond_order": 0.96, "charge": -0.12, "angle_from_the_leaving_atom": 109}], "highest_filled_eV": -9.557, "lowest_empty_eV": 1.316}, "etchant_with_its_waters": {"molecules": "OCl⁻ + 3 H₂O", "highest_filled_eV": -9.177, "imaginary_modes_counted_as_real_per_cm": ["35i"]}}, "mechanism": "oxidation in several steps", "lowest_path_found": [{"point": "the reactants' complex", "molecules": "Ge₂SiH₈ + OCl⁻ + 3 H₂O", "free_energy_at_25_C_kJ_per_mol": {"ωB97M-V": 31.0, "PBE0-D3(BJ)": 30.9, "r²SCAN-D4": 31.0, "LC-ωPBE-D3(BJ)": 31.6, "ωB97M-V in C-PCM": 43.0}, "energy_without_thermal_terms_by_ωB97M-V_kJ_per_mol": -24.1, "centre": "Si2", "centre's_charge": 0.28, "centre's_neighbours": [{"atoms": "Si2–Ge3", "group": "GeH₃, which leaves", "length_ang": 2.389, "bond_order": 1.0, "charge": 0.23}, {"atoms": "Si2–Ge1", "group": "GeH₃", "length_ang": 2.389, "bond_order": 1.0, "charge": 0.23, "angle_from_the_leaving_atom": 112}, {"atoms": "Si2–H12", "group": "H", "length_ang": 1.49, "bond_order": 0.96, "charge": -0.12, "angle_from_the_leaving_atom": 108}, {"atoms": "Si2–H13", "group": "H", "length_ang": 1.485, "bond_order": 0.96, "charge": -0.12, "angle_from_the_leaving_atom": 110}], "imaginary_modes_counted_as_real_per_cm": ["37i"]}, {"point": "saddle 1", "what": "Between the two ends of its descents, Si2–O4 forms.", "unstable_mode_per_cm": "82i", "that_mode_mostly_changes": ["Si2–O4"], "free_energy_at_25_C_kJ_per_mol": {"ωB97M-V": 47.6, "PBE0-D3(BJ)": 50.1, "r²SCAN-D4": 45.8, "LC-ωPBE-D3(BJ)": 55.6, "ωB97M-V in C-PCM": 43.3}, "energy_without_thermal_terms_by_ωB97M-V_kJ_per_mol": -17.9, "centre": "Si2", "centre's_charge": 0.41, "centre's_neighbours": [{"atoms": "Si2–Ge3", "group": "GeH₃, which leaves", "length_ang": 2.397, "bond_order": 0.96, "charge": 0.2}, {"atoms": "Si2–Ge1", "group": "GeH₃", "length_ang": 2.444, "bond_order": 0.89, "charge": 0.12, "angle_from_the_leaving_atom": 100}, {"atoms": "Si2–O4", "group": "O(Cl)", "length_ang": 2.309, "bond_order": 0.17, "charge": -0.72, "hydrogen_bonds_accepted": 2, "angle_from_the_leaving_atom": 80}, {"atoms": "Si2–H12", "group": "H", "length_ang": 1.483, "bond_order": 0.94, "charge": -0.14, "angle_from_the_leaving_atom": 119}, {"atoms": "Si2–H13", "group": "H", "length_ang": 1.483, "bond_order": 0.94, "charge": -0.14, "angle_from_the_leaving_atom": 118}]}, {"point": "intermediate 1", "what": "an adduct", "molecules": "Ge₂SiH₈OCl⁻ + 3 H₂O", "free_energy_at_25_C_kJ_per_mol": {"ωB97M-V": 42.2, "PBE0-D3(BJ)": 43.0, "r²SCAN-D4": 33.5, "LC-ωPBE-D3(BJ)": 56.0, "ωB97M-V in C-PCM": 37.1}, "energy_without_thermal_terms_by_ωB97M-V_kJ_per_mol": -22.1, "centre": "Si2", "centre's_charge": 0.53, "centre's_neighbours": [{"atoms": "Si2–Ge3", "group": "GeH₃, which leaves", "length_ang": 2.518, "bond_order": 0.78, "charge": 0.04}, {"atoms": "Si2–Ge1", "group": "GeH₃", "length_ang": 2.416, "bond_order": 0.91, "charge": 0.17, "angle_from_the_leaving_atom": 92}, {"atoms": "Si2–O4", "group": "O(Cl)", "length_ang": 1.932, "bond_order": 0.34, "charge": -0.7, "hydrogen_bonds_accepted": 2, "angle_from_the_leaving_atom": 176}, {"atoms": "Si2–H12", "group": "H", "length_ang": 1.491, "bond_order": 0.91, "charge": -0.17, "angle_from_the_leaving_atom": 92}, {"atoms": "Si2–H13", "group": "H", "length_ang": 1.49, "bond_order": 0.91, "charge": -0.17, "angle_from_the_leaving_atom": 92}]}, {"point": "saddle 2", "what": "Between the two ends of its descents, Ge3–O4 forms, Si2–Ge3 breaks and O4–Cl5 breaks.", "unstable_mode_per_cm": "301i", "that_mode_mostly_changes": ["O4–Cl5", "Ge3–O4", "Si2–O4"], "free_energy_at_25_C_kJ_per_mol": {"ωB97M-V": 60.3, "PBE0-D3(BJ)": 51.1, "r²SCAN-D4": 27.3, "LC-ωPBE-D3(BJ)": 85.2, "ωB97M-V in C-PCM": 55.0}, "energy_without_thermal_terms_by_ωB97M-V_kJ_per_mol": -1.8, "centre": "Si2", "centre's_charge": 0.6, "centre's_neighbours": [{"atoms": "Si2–Ge3", "group": "GeH₃, which leaves", "length_ang": 2.471, "bond_order": 0.79, "charge": 0.17}, {"atoms": "Si2–Ge1", "group": "GeH₃", "length_ang": 2.514, "bond_order": 0.77, "charge": 0.06, "angle_from_the_leaving_atom": 88}, {"atoms": "Si2–O4", "group": "O(Cl)", "length_ang": 1.815, "bond_order": 0.43, "charge": -0.68, "hydrogen_bonds_accepted": 2, "angle_from_the_leaving_atom": 78}, {"atoms": "Si2–H12", "group": "H", "length_ang": 1.493, "bond_order": 0.9, "charge": -0.17, "angle_from_the_leaving_atom": 124}, {"atoms": "Si2–H13", "group": "H", "length_ang": 1.493, "bond_order": 0.9, "charge": -0.17, "angle_from_the_leaving_atom": 123}], "other_changing_bonds": [{"atoms": "Ge3–O4", "length_ang": 2.739, "bond_order": 0.1}, {"atoms": "O4–Cl5", "length_ang": 1.861, "bond_order": 0.84}]}, {"point": "the products' complex", "molecules": "Ge₂SiH₈O + Cl⁻ + 3 H₂O", "free_energy_at_25_C_kJ_per_mol": {"ωB97M-V": -375.4, "PBE0-D3(BJ)": -353.4, "r²SCAN-D4": -362.4, "LC-ωPBE-D3(BJ)": -367.3, "ωB97M-V in C-PCM": -369.3}, "energy_without_thermal_terms_by_ωB97M-V_kJ_per_mol": -443.4, "centre": "Si2", "centre's_charge": 0.87, "centre's_neighbours": [{"atoms": "Si2–Ge3", "group": "GeH₃(O), which leaves", "length_ang": 3.168, "bond_order": 0, "charge": 0.81}, {"atoms": "Si2–Ge1", "group": "GeH₃", "length_ang": 2.391, "bond_order": 0.96, "charge": 0.19}, {"atoms": "Si2–O4", "group": "O(Ge)", "length_ang": 1.662, "bond_order": 0.74, "charge": -0.95, "hydrogen_bonds_accepted": 2}, {"atoms": "Si2–H12", "group": "H", "length_ang": 1.484, "bond_order": 0.92, "charge": -0.15}, {"atoms": "Si2–H13", "group": "H", "length_ang": 1.489, "bond_order": 0.91, "charge": -0.16}], "imaginary_modes_counted_as_real_per_cm": ["27i"]}], "barrier": {"at_25_C_kJ_per_mol": {"ωB97M-V": 60.3, "PBE0-D3(BJ)": 51.1, "r²SCAN-D4": 45.8, "LC-ωPBE-D3(BJ)": 85.2, "ωB97M-V in C-PCM": 55.0}, "range_over_the_methods_kJ_per_mol": 39.4, "that_range_as_percent_of_ωB97M-V's_barrier": 65, "by_ωB97M-V_it_runs": "from the separate reactants to saddle 2", "its_parts_by_ωB97M-V_kJ_per_mol": {"energy_in_a_vacuum": -64.5, "the_continuum": 62.7, "zero_point_energy": 7.3, "thermal_enthalpy": -0.4, "minus_T_times_entropy": 55.3}, "the_same_rise_by_the_structures'_B3LYP-D4_kJ_per_mol": 53.8}, "rates": [{"celsius": 25, "barrier_by_ωB97M-V_kJ_per_mol": 60.3, "log10_of_the_rate_per_second_with_1_mol_per_L_of_etchant": {"ωB97M-V": 2.2, "PBE0-D3(BJ)": 3.8, "r²SCAN-D4": 4.8, "LC-ωPBE-D3(BJ)": -2.1, "ωB97M-V in C-PCM": 3.2}, "log10_of_the_dilute_rate_constant_from_the_separate_reactants_by_ωB97M-V_L_per_mol_s": 2.2}, {"celsius": 80, "barrier_by_ωB97M-V_kJ_per_mol": 70.2, "log10_of_the_rate_per_second_with_1_mol_per_L_of_etchant": {"ωB97M-V": 2.5, "PBE0-D3(BJ)": 3.9, "r²SCAN-D4": 4.6, "LC-ωPBE-D3(BJ)": -1.2, "ωB97M-V in C-PCM": 3.3}}], "another_path": {"mechanism": "oxidation in one step", "points": ["the reactants' complex", {"point": "saddle 3", "what": "Between the two ends of its descents, Si2–O4 forms, Ge3–O4 forms, Si2–Ge3 breaks and O4–Cl5 breaks.", "unstable_mode_per_cm": "352i", "that_mode_mostly_changes": ["O4–Cl5", "Ge3–O4", "Si2–O4"], "free_energy_at_25_C_kJ_per_mol": {"ωB97M-V": 66.2, "PBE0-D3(BJ)": 59.3, "r²SCAN-D4": 36.5, "LC-ωPBE-D3(BJ)": 89.1, "ωB97M-V in C-PCM": 61.6}, "energy_without_thermal_terms_by_ωB97M-V_kJ_per_mol": 0.3, "centre": "Si2", "centre's_charge": 0.53, "centre's_neighbours": [{"atoms": "Si2–Ge3", "group": "GeH₃, which leaves", "length_ang": 2.484, "bond_order": 0.77, "charge": 0.17}, {"atoms": "Si2–Ge1", "group": "GeH₃", "length_ang": 2.395, "bond_order": 0.96, "charge": 0.17, "angle_from_the_leaving_atom": 116}, {"atoms": "Si2–O4", "group": "O(Cl)", "length_ang": 1.834, "bond_order": 0.41, "charge": -0.68, "hydrogen_bonds_accepted": 2, "angle_from_the_leaving_atom": 77}, {"atoms": "Si2–H12", "group": "H", "length_ang": 1.496, "bond_order": 0.9, "charge": -0.17, "angle_from_the_leaving_atom": 130}, {"atoms": "Si2–H13", "group": "H", "length_ang": 1.544, "bond_order": 0.78, "charge": -0.24, "angle_from_the_leaving_atom": 84}], "other_changing_bonds": [{"atoms": "Ge3–O4", "length_ang": 2.728, "bond_order": 0.11}, {"atoms": "O4–Cl5", "length_ang": 1.859, "bond_order": 0.84}]}, "the products' complex"], "barrier_at_25_C_kJ_per_mol": {"ωB97M-V": 66.2, "PBE0-D3(BJ)": 59.3, "r²SCAN-D4": 36.5, "LC-ωPBE-D3(BJ)": 89.1, "ωB97M-V in C-PCM": 61.6}}, "net_reaction": {"about": "That bond's reaction with the neutral reagent, between separate molecules in the continuum with no explicit water, each at 1 mol/L but for water, which is pure. The path's own products may differ from these, as by taking up water. Against eight measured equilibria, ωB97M-V's net reactions are 28 kJ/mol (109%) too favourable for the four in which HF replaces a borate's OH, and 6 (47%) off on average for the rest.", "smiles": "OCl + [GeH3][SiH2][GeH3] >> Cl + [GeH3][O][SiH2][GeH3]", "free_energy_at_25_C_kJ_per_mol": {"ωB97M-V": -333.4, "PBE0-D3(BJ)": -313.2, "r²SCAN-D4": -325.9, "LC-ωPBE-D3(BJ)": -331.0, "CCSD(T)": -333.9, "ωB97M-V in C-PCM": -333.4}, "energy_without_thermal_terms_by_ωB97M-V_kJ_per_mol": -336.7}, "starts_in_the_search": 8949, "series": ["Si–GeH₃, with H or GeH₃ on the centre, in which what changes is the number of GeH₃ groups on the centre", "Si(GeH₃)–GeH₃, with H or OH on the centre, in which what changes is the number of OH groups on the centre", "Si(GeH₃)–GeH₃, with H or F on the centre, in which what changes is the number of F groups on the centre", "MH₂ with two M′H₃ groups, one of which leaves, in which what changes is the elements M and M′", "SiH₂(GeH₃)–GeH₃ with each etchant"], "structures_ang": {"the separate cluster": ["Ge -1.961 -0.333 0.190", "Si 0.163 0.576 0.803", "Ge 1.845 -0.081 -0.761", "H -2.370 0.162 -1.212", "H -1.897 -1.874 0.157", "H -3.062 0.081 1.189", "H 0.534 0.108 2.167", "H 0.075 2.062 0.844", "H 1.973 -1.617 -0.805", "H 3.225 0.506 -0.394", "H 1.476 0.410 -2.177"], "the reactants' complex": ["Ge -1.631 0.879 -1.707", "Si -0.387 -1.157 -1.582", "Ge 1.959 -0.781 -1.831", "O -0.303 0.394 2.260", "Cl -0.322 0.857 3.899", "O 1.280 2.172 1.041", "O 1.552 -1.510 2.016", "O -2.791 -0.350 1.673", "H -3.147 0.606 -1.591", "H -1.373 1.564 -3.066", "H -1.233 1.860 -0.590", "H -0.837 -2.049 -2.687", "H -0.657 -1.856 -0.300", "H 2.243 0.024 -3.116", "H 2.730 -2.116 -1.919", "H 2.534 0.011 -0.638", "H 0.676 1.511 1.484", "H 1.684 1.674 0.315", "H 0.853 -0.801 2.108", "H 2.150 -1.170 1.334", "H -3.124 0.288 1.025", "H -1.858 -0.049 1.873"], "saddle 1": ["Ge -0.869 -1.657 3.426", "Si -0.697 -0.129 1.527", "Ge 0.969 -1.278 0.241", "O -0.510 1.312 -0.268", "Cl -1.373 2.767 -0.059", "O 0.834 1.243 -3.786", "O -1.488 0.243 -2.507", "O 1.864 2.011 -1.270", "H -1.368 -3.080 3.041", "H -1.841 -1.189 4.549", "H 0.483 -1.906 4.156", "H -2.104 -0.163 1.059", "H -0.295 1.104 2.247", "H 2.347 -0.598 0.412", "H 1.122 -2.734 0.741", "H 0.672 -1.343 -1.271", "H -0.005 0.859 -3.446", "H 1.295 1.525 -2.966", "H -1.152 0.611 -1.638", "H -1.380 -0.716 -2.420", "H 2.500 1.365 -0.927", "H 0.996 1.754 -0.843"], "intermediate 1": ["Ge -0.040 1.583 -0.407", "Si 1.223 -0.421 -0.884", "Ge 2.734 0.826 -2.466", "O -0.009 -1.250 0.351", "Cl 0.212 -2.951 0.635", "O -2.721 -1.127 -0.111", "O -0.227 -0.288 2.922", "O -2.993 -0.894 2.705", "H -0.610 2.123 -1.742", "H 0.939 2.662 0.115", "H -1.217 1.518 0.593", "H 0.809 -1.378 -1.948", "H 2.371 -0.848 -0.035", "H 3.575 2.001 -1.867", "H 3.830 -0.091 -3.108", "H 2.061 1.485 -3.715", "H -1.737 -1.135 -0.018", "H -2.918 -0.268 -0.513", "H -0.088 -0.582 1.989", "H -0.122 0.675 2.889", "H -2.058 -0.659 2.888", "H -3.012 -0.980 1.727"], "saddle 2": ["Ge -1.295 3.309 -1.077", "Si -0.351 1.528 0.425", "Ge -0.351 -0.009 -1.511", "O 0.311 0.000 1.148", "Cl 0.781 0.041 2.948", "O 1.343 -3.692 1.017", "O -1.149 -2.363 1.343", "O 2.648 -1.266 0.314", "H -0.477 3.668 -2.356", "H -2.738 3.062 -1.617", "H -1.409 4.670 -0.314", "H -1.488 1.657 1.384", "H 0.824 2.373 0.791", "H 0.621 0.615 -2.543", "H -1.771 0.063 -2.124", "H 0.016 -1.505 -1.386", "H 1.873 -2.909 0.752", "H 0.442 -3.324 1.139", "H -1.662 -2.472 0.528", "H -0.707 -1.488 1.240", "H 2.697 -1.209 -0.652", "H 1.843 -0.749 0.550"], "the products' complex": ["Ge -2.767 -0.345 -0.076", "Si -1.123 1.273 0.550", "Ge 0.868 0.255 2.793", "O 0.265 0.522 1.073", "Cl 2.589 -1.256 -2.631", "O 0.695 -2.033 -0.197", "O 2.535 1.153 -0.551", "O -0.208 0.081 -3.240", "H -4.133 0.338 -0.305", "H -2.937 -1.402 1.036", "H -2.386 -1.084 -1.376", "H -0.771 2.143 -0.600", "H -1.656 2.129 1.645", "H 2.221 -0.431 2.594", "H -0.179 -0.635 3.477", "H 0.966 1.650 3.425", "H 0.553 -1.162 0.223", "H 1.297 -1.839 -0.949", "H 1.760 0.935 0.004", "H 2.582 0.417 -1.200", "H 0.658 -0.351 -3.058", "H -0.828 -0.357 -2.637"], "saddle 3": ["Ge -2.149 -1.353 -1.846", "Si -1.872 0.129 0.015", "Ge -0.256 1.986 -0.316", "O -0.310 -0.546 0.699", "Cl -0.339 -2.240 1.463", "O 1.286 0.545 2.708", "O 3.481 -0.450 1.194", "O 1.810 -1.087 -1.021", "H -1.254 -2.616 -1.840", "H -3.610 -1.855 -1.980", "H -1.840 -0.615 -3.174", "H -2.659 -0.263 1.225", "H -2.902 1.160 -0.497", "H -0.556 2.493 -1.753", "H -0.672 3.128 0.648", "H 1.280 1.850 -0.201", "H 0.653 0.224 2.025", "H 1.257 1.511 2.630", "H 2.787 -0.075 1.780", "H 2.986 -0.688 0.380", "H 1.866 -0.361 -1.660", "H 1.014 -0.875 -0.480"]}, "run_times": ["search by a learned potential (OrbMol-v2) plus a model of solvation, 4 runs (11 to 22 atoms): 15 to 1,268 s each on 16 vCPUs (AMD EPYC, Intel Xeon).", "convergence of saddles, with the descents to their ends, by B3LYP-D4 in C-PCM water, in PySCF, 3 runs (22 atoms): 697 to 1,209 s each on 8 vCPUs (AMD EPYC).", "relaxation of the lowest candidates by B3LYP-D4 in C-PCM water, in PySCF, 3 runs (22 atoms): 359 to 479 s each on 8 vCPUs (AMD EPYC).", "vibrations by B3LYP-D4 in C-PCM water, in PySCF, 6 runs (22 atoms): 449 to 661 s each on 16 vCPUs (AMD EPYC, Intel Xeon).", "def2-TZVPD single points in PySCF, in four functionals in SMD water, and in ωB97M-V also in C-PCM and a vacuum, 12 runs (2 to 22 atoms): 9 to 800 s each on 4 vCPUs (AMD EPYC, Intel Xeon).", "relaxation of the lowest candidates by B3LYP-D4 in C-PCM water, in PySCF, 5 runs (2 to 12 atoms): 16 to 142 s each on 4 vCPUs (AMD EPYC, Intel Xeon).", "vibrations by B3LYP-D4 in C-PCM water, in PySCF, 5 runs (2 to 12 atoms): 7 to 320 s each on 4 vCPUs (AMD EPYC).", "search by a learned potential (OrbMol-v2) plus a model of solvation, 2 runs (2 to 3 atoms): 9 to 51 s each on 4 vCPUs (AMD EPYC)."]}